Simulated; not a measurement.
{"formula": "DyMgSn", "space_group": "I4/mmm", "property": "Mössbauer parameters", "of": {"nucleus": "119Sn"}, "method": {"name": "r²SCAN", "program": "our DFT code", "known_error": "In our tests its isomer shifts missed 27 measured ones by 0.12 mm/s on average, and its splittings were typically a quarter off, and too large for tin(II)."}, "notes": ["The parameters are for atoms at rest. Velocities are for the γ ray of 23.87 keV. The splitting has the sign of eQVzz, for the excited level's tabulated quadrupole moment Q of −132 mb (Stone, IAEA, INDC(NDS)-0833, 2021).", "The isomer shift is against CaSnO₃ or SnO₂, from the density at the nucleus by a straight line that is fitted to the measured shifts of 27 sites. How well it ranks similar crystals hasn't been tested. Any hyperfine field from the 4f moments of Dy is left out.", "Spin–orbit coupling is left out, which can move the gradients at and beside Sn. In our tests it moved some heavy elements' by next to nothing, and Bi's in Bi₂Se₃ by over half.", "The remaining notes are on the crystal's structure and ground state.", "Dy is calculated as trivalent, with its 4f electrons held in the core, so their moment and levels are left out. Its PAW file is pslibrary's, regenerated with an added f projector that was set by agreement with VASP.", "The ground state's values with spin–orbit coupling are our DFT code's without it, plus the changes that VASP finds in r²SCAN, since our DFT code can't add it with our PAW files that hold 4f electrons in the core."], "caution": "The crystal's structure or ground state is in some doubt; see the notes after the results.", "values": {"sites": {"Sn": {"isomer_shift_mm_per_s": 1.83, "quadrupole_splitting_mm_per_s": -0.54, "Vzz_1e21_V_per_m2": 6.57, "asymmetry": 0, "Vzz_axis": "along c (towards a neighbouring Dy)"}}}, "structure": {"cell": {"a": 4.382, "c": 15.848}, "sites": [["Dy", "4e", 0, 0, 0.1662], ["Mg", "4c", 0, 0.5, 0], ["Sn", "4e", 0, 0, 0.3637]], "relaxed_in": "r²SCAN", "starting_structure": "a calculated one from the Materials Project"}, "ground_state": {"method": "r²SCAN", "program": "our DFT code", "energy_above_hull_meV_per_atom": 0, "magnetic_order_without_4f_moments": "none"}, "notes_on_the_results": {"notes": ["By Löwdin's projections, Sn's valence shell holds 1.46 s and 3.63 p electrons, of which the p orbital along the axis of Vzz holds 1.22 electrons, and the two across it 1.21 each on average. These counts move charge from anions to cations, so they compare only between sites with like neighbours, and to about 0.03 electron. In our tests an imbalance of under 0.2 electron followed the gradient poorly. In a few test crystals an s electron was worth about +3.6 mm/s of shift, and a p electron −0.4.", "The remaining notes are on the crystal's structure and ground state.", "Learned potentials relaxed some other structures of this formula and put them higher, and DFT didn't calculate them, so one may still be lower."]}, "run_times": {"this_property": ["Our DFT code, r²SCAN single point with electric field gradients (6 atoms, 2,700 k-points): 8 s on 16 vCPUs (AMD EPYC).", "Our DFT code, r²SCAN single point with electric field gradients (6 atoms, 1,600 k-points): 13 s on 4 vCPUs (AMD EPYC).", "Our DFT code, r²SCAN single point (6 atoms, 576 k-points): 13 s on 4 vCPUs (AMD EPYC).", "Together these used 3.9 vCPU-minutes."]}}